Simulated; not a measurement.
{"formula": "Bi2Se2S", "space_group": "R-3m", "property": "shifts of the vibrations at Γ with pressure", "method": {"name": "harmonic modes at Γ, from force constants by displacements in r²SCAN+rVV10, in cells with 2% less and more volume, with the shape and atoms relaxed", "program": "The DFT code, with our own scripts for the modes and their slopes", "known_error": "In our tests on 14 insulators without moments, half of 62 measured slopes, all under 10 cm⁻¹ per GPa, were met within 0.4, and nine in ten within 1.1."}, "notes": ["A Grüneisen parameter is −d ln ν/d ln V, and a slope is that times the frequency over the bulk modulus, both at zero pressure and 0 K.", "Under 50 cm⁻¹ neither a Grüneisen parameter nor a slope counts as a value, since a small error in the forces can change them much.", "In our tests, two codes' Grüneisen parameters differed by up to 0.15 for lines above 170 cm⁻¹, and mostly by up to 0.4 for those from 90 to 150, and none under 90 was compared. For a line near 90 cm⁻¹ that pressure softens fast, they were −5.9 and −4.4.", "Polar modes are taken at their transverse frequencies.", "The vibrations are calculated without spin–orbit coupling, which can shift them with such heavy atoms.", "The remaining notes are on the crystal's structure and ground state.", "Without spin–orbit coupling, the gap in r²SCAN+rVV10 of a compound of Pb, Bi or Po can be far wider than the real one, as it is in PbTe and Bi₂Te₃.", "With spin–orbit coupling a gap in r²SCAN+rVV10 is usually too narrow, so it needn't be nearer the real one than the gap without."], "caution": "The crystal's structure or ground state is in some doubt; see the notes after the results.", "values": {"highest_mode_slope_cm-1_per_GPa": 0.8, "highest_mode_gruneisen_parameter": 0.12, "least_gruneisen_parameter_of_modes_from_50_cm-1": 0.12, "modes": [{"frequency_cm-1": 39, "symmetry": "Eg", "allowed_in": "Raman", "gruneisen_parameter": null, "slope_cm-1_per_GPa": null, "kinetic_energy_and_motion": "Bi 84%, Se 16%"}, {"frequency_cm-1": 73, "symmetry": "A1g", "allowed_in": "Raman", "gruneisen_parameter": 1.6, "slope_cm-1_per_GPa": 3.9, "kinetic_energy_and_motion": "Bi 69%, Se 31%"}, {"frequency_cm-1": 90, "symmetry": "Eu", "allowed_in": "infrared", "gruneisen_parameter": 1.7, "slope_cm-1_per_GPa": 5.0, "kinetic_energy_and_motion": "Se 48%, Bi 31%, S 21%; stretches Bi–Se"}, {"frequency_cm-1": 138, "symmetry": "Eg", "allowed_in": "Raman", "gruneisen_parameter": 1.0, "slope_cm-1_per_GPa": 4.5, "kinetic_energy_and_motion": "Se 84%, Bi 16%; stretches Bi–Se"}, {"frequency_cm-1": 177, "symmetry": "A2u", "allowed_in": "infrared", "gruneisen_parameter": 0.28, "slope_cm-1_per_GPa": 1.6, "kinetic_energy_and_motion": "Se 72%, Bi 28%; stretches Bi–Se"}, {"frequency_cm-1": 181, "symmetry": "Eu", "allowed_in": "infrared", "gruneisen_parameter": 0.67, "slope_cm-1_per_GPa": 3.9, "kinetic_energy_and_motion": "S 73%, Se 26%"}, {"frequency_cm-1": 189, "symmetry": "A1g", "allowed_in": "Raman", "gruneisen_parameter": 0.51, "slope_cm-1_per_GPa": 3.1, "kinetic_energy_and_motion": "Se 69%, Bi 31%; stretches Bi–Se"}, {"frequency_cm-1": 224, "symmetry": "A2u", "allowed_in": "infrared", "gruneisen_parameter": 0.12, "slope_cm-1_per_GPa": 0.8, "kinetic_energy_and_motion": "S 95%"}], "bulk_modulus_GPa": 31, "percent_change_of_axes_for_1_percent_of_volume": {"a": 0.15, "c": 0.7}}, "structure": {"cell": {"a": 4.096, "c": 28.965}, "sites": [["Bi", "6c", 0, 0, 0.3962], ["Se", "6c", 0, 0, 0.216], ["S", "3a", 0, 0, 0]], "relaxed_in": "r²SCAN+rVV10", "starting_structure": "a calculated one from the Alexandria database"}, "ground_state": {"method": "r²SCAN+rVV10", "program": "dft", "energy_above_hull_meV_per_atom": 0, "magnetic_order": "none"}, "notes_on_the_results": {"notes": ["A separate calculation of its harmonic spectrum, by frozen waves, found no imaginary mode at its own wavevectors.", "The remaining notes are on the crystal's structure and ground state.", "Learned potentials relaxed some other structures of this formula and put them higher, and DFT didn't calculate them, so one may still be lower."]}, "run_times": {"this_property": ["r²SCAN+rVV10 relaxation in a fixed cell, 5 runs (5 atoms, 338 k-points): from 5 s (1 step) to 11 s (4 steps) on 16 vCPUs (AMD EPYC), summing to 38 s.", "r²SCAN+rVV10 relaxation in a fixed cell, 2 runs (5 atoms, 338 k-points, 4 steps): 16 to 17 s each on 4 vCPUs (AMD EPYC).", "r²SCAN+rVV10 finite-difference Γ-point phonons with their ground state, 4 runs (5 atoms): from 23 s (338 k-points) to 57 s (1,058 k-points) on 16 vCPUs (AMD EPYC), summing to 3.0 min.", "Together these used 61 vCPU-minutes."]}}